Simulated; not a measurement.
{"formula": "Pd5Ga2Ge", "space_group": "Pbam", "property": "electric field gradients and quadrupole couplings", "method": {"name": "r²SCAN", "program": "our DFT code", "known_error": "In our tests on 74 crystals, 83 quadrupole couplings of various elements lay typically 10% from the measured ones, and within 25% four times in five, though small ones can be far off."}, "notes": ["The gradients are for atoms at rest. Vzz is the tensor's principal value of largest size. A coupling is the size of eQVzz/h, for the isotope's tabulated quadrupole moment Q (Stone, IAEA, INDC(NDS)-0833, 2021). A site's number counts its element's sites in the structure's order."], "caution": "Some of these results are doubtful; see the notes after them.", "structure": {"cell": {"a": 5.593, "b": 10.493, "c": 4.04}, "sites": [["Pd", "2a", 0, 0, 0], ["Pd", "4g", 0.1191, 0.2753, 0], ["Pd", "4h", 0.1809, 0.5992, 0.5], ["Ga", "4h", 0.1206, 0.8463, 0.5], ["Ge", "2c", 0, 0.5, 0]], "relaxed_in": "r²SCAN", "starting_structure": "a calculated one from the Alexandria database"}, "values": {"sites": {"Pd1": {"Vzz_1e21_V_per_m2": -4.95, "asymmetry": 0.24, "isotope": "105Pd", "quadrupole_coupling_size_MHz": 79.0, "highest_NQR_line_MHz": 23.4}, "Pd2": {"Vzz_1e21_V_per_m2": -4.37, "asymmetry": 0.48, "isotope": "105Pd", "quadrupole_coupling_size_MHz": 69.7, "highest_NQR_line_MHz": 20.1}, "Pd3": {"Vzz_1e21_V_per_m2": 1.59, "asymmetry": 0.54, "isotope": "105Pd", "quadrupole_coupling_size_MHz": 25.3, "highest_NQR_line_MHz": 7.23}, "Ga": {"Vzz_1e21_V_per_m2": 5.89, "asymmetry": 0.12, "Vzz_axis": "at 55° to its shortest bond (to Pd)", "isotope": "69Ga", "quadrupole_coupling_size_MHz": 24.4, "highest_NQR_line_MHz": 12.2}, "Ge": {"Vzz_1e21_V_per_m2": 7.98, "asymmetry": 0.3, "isotope": "73Ge", "quadrupole_coupling_size_MHz": 37.8, "highest_NQR_line_MHz": 6.26}}}, "ground_state": {"method": "r²SCAN", "program": "our DFT code", "energy_above_hull_meV_per_atom": 44, "magnetic_order": "none"}, "notes_on_the_results": {"notes": ["Among the atoms of Ga, Vzz lies along 2 different directions.", "By Löwdin's projections, Ga's p orbital along the axis of Vzz holds 0.66 electrons, and the two across it 0.77 each on average. These counts move charge from anions to cations, so they compare only between sites with like neighbours, and to about 0.03 electron. In our tests an imbalance of under 0.2 electron followed the gradient poorly.", "The gradient at Pd1, Pd2 and Pd3 is what is left of large parts that cancel. In our repeats of gradients over 0.3 × 10²¹ V/m² that passed our other checks, our DFT code's and VASP's sizes differed by over a quarter at 3 of 36 sites of Pd and 12 of 55 of Pt.", "At Pd1, Pd2, Pd3 and Ge, a coarser mesh of k-points may change the gradient by up to a quarter, or by 0.04 × 10²¹ V/m² where it is small."]}, "run_times": {"this_property": ["Our DFT code, r²SCAN single point with electric field gradients, 2 runs (16 atoms): 18 s (378 k-points) and 28 s (780 k-points) on 16 vCPUs (AMD EPYC).", "Our DFT code, r²SCAN single point (16 atoms, 378 k-points): 25 s on 16 vCPUs (AMD EPYC).", "Together these used 19 vCPU-minutes."]}}